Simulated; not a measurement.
{"formula": "ZrSiO4", "space_group": "I4_1/amd", "property": "the elastic constants, and the bulk, shear and Young's moduli", "method": {"name": "small strains, starting from the crystal as relaxed in PBE", "program": "our DFT code", "run_in": "PBE", "as_run": ["Our DFT code strained the relaxed crystal, in PBE."], "in_general": "The cell is strained slightly along each independent direction, its atoms are relaxed, and the elastic constants are read from the stresses, in the ground state's own method and magnetic order. The moduli are Hill's means for a dense polycrystal at 0 K. They say how a perfect crystal gives at first, and nothing of when it yields or breaks. Our DFT code, VASP or ABINIT gives the forces and stresses, and our own scripts fit the constants to them. Outside our DFT code they also relax the atoms, and they correct VASP's stress for its cutoff."}, "notes": ["Our DFT code strained the relaxed crystal, in PBE."], "structure": {"origin_choice": 2, "cell": {"a": 6.678, "c": 6.024}, "sites": [["Zr", "4a", 0, 0.75, 0.125], ["Si", "4b", 0, 0.25, 0.375], ["O", "16h", 0, 0.0662, 0.1947]], "relaxed_in": "PBE", "starting_structure": "a measured one from the Crystallography Open Database"}, "values": {"bulk_modulus_in_GPa": 204, "shear_modulus_in_GPa": 97, "Young's_modulus_in_GPa": 251}, "notes_on_the_results": {"notes": ["Elastic constants in GPa (atoms relaxed under strains of about 1%, x along a and y in the plane of a and b): C₁₁ = 370, C₁₂ = 58.4, C₁₃ = 143, C₃₃ = 440, C₄₄ = 99.5, C₆₆ = 46.8.", "A polycrystal, by Hill's mean: bulk modulus 204 GPa, shear modulus 96.8 GPa, Young's modulus 251 GPa, Poisson's ratio 0.29."]}, "run_times": {"this_calculation": ["Our DFT code, PBE relaxation in a fixed cell for the elastic constants, 4 runs (12 atoms, 5×5×5 k-mesh): from 7 s (4 steps) to 16 s (6 steps) on 4 vCPUs (AMD EPYC), summing to 45 s."]}}